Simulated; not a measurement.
{"formula": "NiRh2Pt9", "space_group": "P4/mmm", "property": "magnetic ground state among collinear orders", "method": {"name": "r²SCAN", "program": "dft", "known_error": "On metals of V to Ni other than oxides and halides in our tests, it told rightly whether a magnet has a net moment or is an antiferromagnet in 82 of 96, made strong magnets' net moments 14% too large on average, and gave moments to 13 of 22 that have no magnetic order. Its competing phases and elements may have used any of our builds. Put on one zero, their energies agreed within 0.13 meV per atom in nine of ten, but about one magnetic run in fifty ended in another state."}, "notes": ["The moments are spins alone, and a site's is that within a sphere whose radius is about 0.4 of its atom's shortest bond.", "A label such as Pt1 counts that element's sites, in the structure's order.", "The values with spin–orbit coupling rest on a further run, with no atom moved and the spins started along c. All the others leave it out.", "Moments that are too large can reverse the polarisation's sign, as they do in iron.", "In our tests r²SCAN made most magnetic metals' net moments too large, a few by over half. A weak moment can be several times too large, and even a large one may not be real.", "The magnetic orders were compared without spin–orbit coupling, which is strong on Rh, and can change which is lowest."], "caution": "Some of these results are doubtful; see the notes after them.", "structure": {"cell": {"a": 3.889, "c": 11.72}, "sites": [["Ni", "1a", 0, 0, 0], ["Rh", "2g", 0, 0, 0.3308], ["Pt", "1c", 0.5, 0.5, 0], ["Pt", "2e", 0, 0.5, 0.5], ["Pt", "2h", 0.5, 0.5, 0.3312], ["Pt", "4i", 0, 0.5, 0.1626]], "relaxed_in": "r²SCAN", "starting_structure": "a calculated one from the Alexandria database"}, "values": {"magnetic_order": "ferromagnetic", "kind_of_order_is_decided_in_this_method": true, "net_moment_μB_per_formula_unit": 6.88, "magnetisation_T": 0.45, "site_moments_μB": {"Ni": 1.12, "Rh": 1.04, "Pt1": 0.39, "Pt2": 0.48, "Pt3": 0.44, "Pt4": 0.42}, "spin_polarisation_at_fermi_level_percent": -25, "with_spin_orbit": {"sizes_of_spin_moments_μB": {"Ni": 1.03, "Rh": 0.75, "Pt": 0.31}, "net_spin_moment_μB_per_formula_unit": 5.1}, "without_it_on_the_same_k_points": {"sizes_of_spin_moments_μB": {"Ni": 1.12, "Rh": 1.06, "Pt": {"from": 0.38, "to": 0.51}}, "net_spin_moment_μB_per_formula_unit": 6.89}, "list_of_orders": [{"order": "parallel spins", "energy_meV_per_magnetic_atom": 0}, {"order": "no moments", "energy_meV_per_magnetic_atom": 96}]}, "ground_state": {"method": "r²SCAN", "program": "dft", "energy_above_hull_meV_per_atom": 11}, "notes_on_the_results": {"notes": ["By their coarse meshes of k-points, the list's energies can be several meV off.", "The polarisation is averaged over about 0.1 eV, and is negative since it favours the minority spin.", "This is the lowest state found from 14 collinear starts. The list's distances and energies, per Ni or Rh atom, are from rougher runs with fewer k-points, on the structure relaxed from parallel spins. With the two compared states relaxed and with the full k-points, the best other state lies 75 meV per Ni or Rh atom higher."]}}